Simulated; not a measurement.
{"formula": "NdGaO3", "space_group": "Pnma", "property": "the electronic and static permittivities, Born charges and optical vibrations at Γ", "method": {"name": "the dielectric response, starting from the crystal as relaxed in LDA", "program": "our DFT code", "run_in": "LDA", "as_run": ["Our DFT code calculated the response to a field and the vibrations at Γ by perturbation theory in LDA, for the relaxed crystal."], "by_quantity": ["birefringence: LDA, of the electrons alone, at long wavelengths; in size", "refractive index: LDA, of the electrons alone, at long wavelengths"], "in_general": "Perturbation theory gives the electronic permittivity and, except in most magnets, the Born charges. Where it can't take the ground state's functional, another stands in. Harmonic vibrations give the ions' part. Against measurements, r²SCAN's electronic permittivity was typically 5% off (HSE06's 2%), at worst 31% high or 66% low, and the top frequency 3%. Across 120 crystals, r²SCAN's static permittivity was typically 4% off below 20, and 21% above. Our DFT code gives the electrons' response and force constants. A repeat uses VASP. Our own scripts take slopes where runs give only forces or Berry phases, impose symmetry and sum rules, find the modes, and apply Gonze and Lee's formulas.", "caveats": ["Our PAW files hold the 4f electrons of Nd in the core, as those of a trivalent ion, so its 4f moments and levels are left out unless a method treats that shell by name."]}, "notes": ["Our DFT code calculated the response to a field and the vibrations at Γ by perturbation theory in LDA, for the relaxed crystal."], "structure": {"cell": {"a": 5.462, "b": 7.628, "c": 5.365}, "sites": [["Nd", "4c", 0.0474, 0.25, 0.4883], ["Ga", "4a", 0, 0, 0], ["O", "4c", 0.4824, 0.25, 0.5813], ["O", "8d", 0.2106, 0.5438, 0.7113]], "relaxed_in": "LDA", "starting_structure": "a measured one from the Crystallography Open Database"}, "values": {"electronic_permittivity": 4.83, "static_permittivity": 19.6, "refractive_index": 2.198, "birefringence": 0.041, "lowest_optical_vibration_at_Γ_in_cm⁻¹": 96, "highest_vibration_at_Γ_without_the_longitudinal_shift_in_cm⁻¹": 696, "highest_vibration_at_Γ_with_the_longitudinal_shift_in_cm⁻¹": 696}, "notes_on_the_results": {"notes": ["Electronic permittivity ε∞, with the ions held: 4.84 along a, 4.74 along b and 4.92 along c, with a mean of 4.83. Well below the gap and above the vibrations, the mean gives a refractive index of 2.198, and the birefringence is 0.041.", "Born charges in e, as means over directions: Nd +4.06, Ga +3.32, O1 −2.47 (principal values −2.69, −2.64 and −2.07), O2 −2.46 (principal values −2.74, −2.41 and −2.24).", "Static permittivity, with the ions free and the cell held: 19.8 along a, 18.9 along b and 20.2 along c, with a mean of 19.6. Of the 14.8 that the ions add to the mean, 1.88 comes from the vibration at 298 cm⁻¹ (kinetic energy 56% Ga and 35% O), 1.75 from that at 273 cm⁻¹ (57% Ga and 43% O) and 1.66 from that at 282 cm⁻¹ (64% O and 31% Ga). The lowest vibration that adds 0.1 or more is at 122 cm⁻¹ (76% Nd and 21% Ga), and adds 0.14. The polar vibrations' mean frequency, weighted by what each adds and taken over inverse squares, is 253 cm⁻¹.", "Optical vibrations at Γ, without the longitudinal shift, run from 96 to 696 cm⁻¹, and number 57. The lowest one's kinetic energy is 86% Nd, and the highest one's 100% O. With the field that a long polar wave brings, the polar vibrations reach 651 cm⁻¹ at most, so the highest frequency is still the 696 of one that isn't polar."]}, "run_times": {"this_calculation": ["Our DFT code, LDA DFPT Γ-point phonons, permittivity and Born charges with their ground state (20 atoms, 36 k-points, 144-point k-mesh for the field's response in a reduced basis): 1.7 min on 16 vCPUs (AMD EPYC)."]}}